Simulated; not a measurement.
{"conductor": "Rh (fcc)", "space_group": "Fm-3m (225)", "shape": "a free-standing wire along [111]", "atoms_in_the_bare_cut's_repeat": "Rh7", "nominal_diameter_nm_at_r²SCAN's_lattice": 0.43, "series": ["The wires of Rh (fcc) along [111]"], "about": "The ballistic conductance counts the channels that are open along the current, with the atoms at rest. It's the most that this perfect periodic structure could pass, with ideal contacts, and isn't a resistivity: a real line conducts far less once it's longer than a mean free path, and roughness can scatter its surface's states most.", "method": "Plane-wave PAW DFT in VASP, in r²SCAN, PBEsol and RPBE, at 450 eV, with the datasets Rh_pv, about 11 Å of vacuum and no dipole correction. The structure is r²SCAN's, and in PBEsol and RPBE it's scaled evenly to that method's own bulk volume, without being relaxed again. The self-consistent run, which gives the work function, has a Gaussian smearing of 0.06 eV, and k-points that span 60 Å or more. In its fixed potential we took the bands and their slopes at 40 k-points in r²SCAN, on a mesh that is 4 times as fine near the Fermi level. Our own script then continued each level linearly across its cell of that mesh, found the chemical potential at 300 K, and averaged the number of open channels over the electrons' energies. The bulk's values are calculated likewise, along the same direction. The nominal diameter and cross-section are those of a cylinder that holds the conductor's atoms at the bulk's mean volume for an atom. The excess energy is at 0 K, over as much of the bulk crystal as its atoms make. 1 fΩ m² is 10⁻¹⁵ Ω m², and one quantum is 77.5 µS.", "structure_found_by": "Of the round cuts of about this diameter through the crystal, we took the one that breaks the fewest bonds for its girth, by a count of bonds and not by DFT. It keeps r²SCAN's bulk lattice along its axis, in the shortest repeat. PBEsol relaxed all its atoms, both as cut and from a shaken start with no symmetry. The shaken one ended no lower, to within 4 meV, so r²SCAN then relaxed the other. Longer repeats and other packings weren't searched, so it needn't be the lowest form, and a real wire might reconstruct or break up. r²SCAN's relaxation has 0.1 eV of smearing, and k-points that span 40 Å or more. With those it also tried a start with parallel moments and one with mixed signs. The cell is 0.397 eV lower with moments, so it was relaxed again with them, and the other methods start from those. Each method's final run also started from larger moments, whose state is taken, with no further relaxation, if it's over 3 meV lower. r²SCAN was also searched again with its final run's settings, from parallel and mixed moments, and the lowest settled state is taken if it's over 3 meV lower, in that method alone and with no further relaxation. A gain of under 30 meV must also pass 3 meV on denser k-points. Another magnetic order may be lower still.", "tests": "Our sums gave free electrons' exact conductance within 1% in one, two and three dimensions, but they can miscount at a node or a small gap, usually upwards, unless the mesh there is very fine. Several metals' bulk conductances are within about 1% of those that a second code, our DFT code, gave by another method, and CoSi's and CuAl2's within 3%. A finer mesh moved most tested bulks' by at most about 1%. In six wires, of Cu, Ru, Mo, NiAl, CoSi and NbAs, a cutoff of 600 eV, 5 Å more vacuum or denser k-points in the self-consistent run moved r²SCAN's conductance by at most 1.3%, its excess energy by 0.2% and its work function by 0.09 eV (2%). Two other settings matter more. ", "lab_check": "The conductance hasn't been checked against measurements. The work functions missed our check, on 24 clean faces of ten elements, in films of 1.5 nm or more, against Derry, Kern and Worth's recommended values (as arXiv:1902.07811 quotes them). On average r²SCAN's were 0.28 eV (5.9%) off, PBEsol's 0.20 eV (4.2%) and RPBE's 0.41 eV (8.7%), mostly too low, where our mark was 5%. Their changes between faces were 38 to 43% off, against a mark of 35%, though about 89% had the right sign.", "doubts": ["Some of these results are doubtful; see the notes after them."], "results": {"r²SCAN": {"ballistic_conductance_along": {"[111]": {"in_quanta_of_2e2_over_h": 2.54, "per_area_of_the_cross_section_per_fOhm_m2": 1.34, "the_bulk's_per_fOhm_m2": 2.21, "over_the_bulk's": 0.609, "quanta_with_the_chemical_potential_shifted_by_eV": {"-0.2": 1.43, "-0.1": 2.04, "+0.1": 3.06, "+0.2": 2.57}, "percent_in_the_up_spin": 58, "conductivity_over_the_bulk's_if_all_states_had_one_lifetime": 0.396}}, "density_of_states_at_the_chemical_potential_per_eV_and_atom_of_the_conductor": 1.19, "the_bulk's_density_of_states": 1.23, "work_function_eV": 4.21, "excess_energy_eV_per_atom": 2.16, "excess_energy_per_nominal_surface_J_m2": 2.71, "moments_in_the_atoms'_spheres_muB": {"least": 1.04, "most": 1.57, "sum": 10.46}}, "PBEsol": {"lengths_scaled_by": 0.9935, "ballistic_conductance_along": {"[111]": {"in_quanta_of_2e2_over_h": 1.09, "per_area_of_the_cross_section_per_fOhm_m2": 0.585, "the_bulk's_per_fOhm_m2": 2.22, "over_the_bulk's": 0.263, "quanta_with_the_chemical_potential_shifted_by_eV": {"-0.2": 2.71, "-0.1": 0.992, "+0.1": 1.46, "+0.2": 1.33}, "percent_in_the_up_spin": 5, "conductivity_over_the_bulk's_if_all_states_had_one_lifetime": 0.122}}, "density_of_states_at_the_chemical_potential_per_eV_and_atom_of_the_conductor": 1.22, "the_bulk's_density_of_states": 1.24, "work_function_eV": 4.05, "excess_energy_eV_per_atom": 2.429, "excess_energy_per_nominal_surface_J_m2": 3.09, "moments_in_the_atoms'_spheres_muB": {"least": -0.02, "most": 0.46, "sum": 2.74}}, "RPBE": {"lengths_scaled_by": 1.0128, "ballistic_conductance_along": {"[111]": {"in_quanta_of_2e2_over_h": 2.76, "per_area_of_the_cross_section_per_fOhm_m2": 1.42, "the_bulk's_per_fOhm_m2": 2.16, "over_the_bulk's": 0.659, "quanta_with_the_chemical_potential_shifted_by_eV": {"-0.2": 1.56, "-0.1": 2.35, "+0.1": 2.24, "+0.2": 2.48}, "percent_in_the_up_spin": 45, "conductivity_over_the_bulk's_if_all_states_had_one_lifetime": 0.273}}, "the_bulk's_density_of_states": 1.38, "work_function_eV": 3.87, "excess_energy_eV_per_atom": 1.852, "excess_energy_per_nominal_surface_J_m2": 2.27, "moments_in_the_atoms'_spheres_muB": {"least": 0.86, "most": 1.29, "sum": 8.6}, "another_state_of_the_spins": {"from": "larger starting moments", "moments_muB": {"least": 1.0, "most": 1.38, "sum": 9.28}, "check": "With k-points that span 150 Å, starting from larger moments lowered the cell by -0.28 meV at best, perhaps in another state. That is under 3 meV, so the relaxation's own state is kept.", "conductance_per_area_per_fOhm_m2": {"[111]": 1.36}}}, "PBEsol+SOC": {"no_result": "It's magnetic in PBEsol, and we added spin–orbit coupling only where there are no moments."}}, "agreement_on_the_conductance_per_area": {"[111]": {"range_across_methods_as_percent_of_their_mean": 75, "it_is": "below the bulk's in every method"}}, "inside_the_wire": {"about": "In r²SCAN. The shares of the conductance along [111] weigh each state by its projections on the atoms' spheres, which favour d orbitals.", "a_bond_joins_atoms_of_the_ideal_cut_within_A": 3.23, "percent_of_the_bulk's_bonds_lost": 57, "mean_change_in_a_bond's_length_percent": -3.6, "widest_distance_across_between_nuclei_A": 2.9, "percent_of_atoms_that_lost_a_bond": 100, "percent_of_the_conductance_on_those": 100}, "structure_in_r²SCAN": {"repeat_A": [[6.5896, 0.0, 0.0]], "currents'_directions": {"[111]": [1.0, 0.0, 0.0]}, "atoms_A": [["Rh", 0.0, 3.525, 6.105], ["Rh", 2.227, 4.985, 6.106], ["Rh", 4.362, 4.255, 7.37], ["Rh", 4.362, 2.065, 6.105], ["Rh", 2.228, 2.795, 4.841], ["Rh", 4.362, 4.255, 4.841], ["Rh", 2.227, 2.795, 7.37]], "their_moments_muB": [1.04, 1.55, 1.55, 1.55, 1.55, 1.55, 1.55]}, "notes_on_the_results": {"doubts": ["It has moments in r²SCAN, unlike the bulk in these runs. r²SCAN tends to overestimate a metal's moments, so they may be too large or spurious.", "The methods differ by over half on the largest moment, which is part of their spread.", "In PBEsol a start from larger moments didn't settle or gave no result.", "In RPBE two starts ended in different states of the spins. "]}, "run_times": ["r²SCAN relaxation of a bulk crystal, in VASP, 2 runs (1 atoms): 15 to 30 s each on 16 vCPUs (AMD EPYC).", "r²SCAN bands of a bulk crystal, in VASP (1 atoms): 231 s on 16 vCPUs (Intel Xeon).", "PBEsol relaxation of a bulk crystal, in VASP, 2 runs (1 atoms): 5 to 12 s each on 16 vCPUs (AMD EPYC).", "PBEsol bands of a bulk crystal, in VASP (1 atoms): 99 s on 16 vCPUs (AMD EPYC).", "RPBE relaxation of a bulk crystal, in VASP, 2 runs (1 atoms): 14 to 16 s each on 16 vCPUs (AMD EPYC).", "RPBE bands of a bulk crystal, in VASP (1 atoms): 103 s on 16 vCPUs (AMD EPYC).", "PBEsol bands with spin–orbit coupling of a bulk crystal, in VASP (1 atoms): 323 s on 16 vCPUs (AMD EPYC).", "PBEsol relaxation of a wire, in VASP, 2 runs (7 atoms): 48 to 150 s each on 16 vCPUs (AMD EPYC).", "r²SCAN relaxation of a wire, in VASP, 2 runs (7 atoms): 130 to 3,748 s each on 16 vCPUs (AMD EPYC).", "r²SCAN single point of a wire, in VASP, 5 runs (7 atoms): 190 to 835 s each on 16 vCPUs (AMD EPYC, Intel Xeon).", "r²SCAN bands of a wire, in VASP (7 atoms): 2,896 s on 16 vCPUs (Intel Xeon).", "r²SCAN single point of a bulk crystal, in VASP (1 atoms): 52 s on 16 vCPUs (AMD EPYC).", "PBEsol bands of a wire, in VASP (7 atoms): 1,168 s on 16 vCPUs (Intel Xeon).", "single point or bands in VASP, with no result: 2,317 s on 16 vCPUs (AMD EPYC).", "PBEsol single point of a bulk crystal, in VASP (1 atoms): 19 s on 16 vCPUs (AMD EPYC).", "RPBE bands of a wire, in VASP, 2 runs (7 atoms): 669 to 826 s each on 16 vCPUs (AMD EPYC).", "RPBE single point of a wire, in VASP, 4 runs (7 atoms): 279 to 387 s each on 16 vCPUs (AMD EPYC).", "RPBE single point of a bulk crystal, in VASP (1 atoms): 19 s on 16 vCPUs (Intel Xeon)."]}